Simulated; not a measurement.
{"material": "amorphous Ho₂O₃ on monolayer WSe₂", "family": "amorphous insulators on monolayer channels", "design": {"channel": "WSe2", "host": "Ho", "guest": null, "share": 0.4, "nitrogen": 0}, "what": "one periodic stack of amorphous Ho₂O₃ and monolayer WSe₂, with two interfaces", "formula": "Ho46W12H8O73Se24", "method": "A stack is periodic, with one perfect trigonal prismatic sheet of 12 formula units between the two faces of a film of the insulator. The film was melted and quenched alone by the learned potential PET-MAD, with every mass set to 25 u, and four hydrogens on each face, which extra anions balance (two H₂O in an oxide). Restraints kept it within 21 Å, the anions apart, and each hydrogen on an anion near its face. That potential, with D3's dispersion, laid the sheet on the film and set the stack's height. Then r²SCAN+rVV10 relaxed its atoms for up to about eight steps at Γ, and r²SCAN at one other k-point lined up the sheet and the film's middle by the potentials at their atoms. The insulator's edges are medians over 6 cells of the glass alone, which PET-MAD quenched and r²SCAN relaxed. They are from PBE0 with 1/ε∞ of exact exchange, in one snapshot of PET-MAD's zero-point and 300 K vibrations. The sheet is cut from the 2H crystal, as r²SCAN+rVV10 relaxes that. Its edges are the free sheet's in HSE06, each moved as spin–orbit coupling moves r²SCAN's. The code is our DFT code, but for the crystal, the spin–orbit shifts and the glass's ε∞, which are VASP's.", "check_against_measurements": {"summary": "This method failed its check, against 20 barriers for holes by photoemission on MoS₂ and WS₂ of one or more layers. A change of insulator was 1.31 eV off (root mean square), where 0.5 was allowed and predicting no change gives 1.28. The values were 1.0 eV off, and the worst, one each of TiO₂ and ZnO, 2.5 eV. Three changes of channel on silica were 0.95 eV off, against 0.57. Six conduction edges by internal photoemission were from 0.4 eV too low to 1.4 eV too high. These figures are from before hydrogen was tethered to the anions in the melt. The channel's gap, which the barrier for electrons subtracts, is unchecked, as are the density, the permittivity and the bonds.", "properties": {}}, "known_limit": "Where our DFT code holds a lanthanide's 4f shell in the core, it uses pslibrary's PAW files with an added f projector. That projector was set by agreement with VASP, so a repeat in VASP isn't wholly independent.", "caveats": ["The barriers rest on the dipoles of the film's faces, which the potential and the assumed amount of hydrogen set, and the standard errors leave that out. The potential feels no long-range field, and nothing keeps a film unpolarised. So a stack's barriers are for the film's middle, between faces whose own can differ by 2 eV. An insulator that is grown on a sheet may meet it quite differently, and its screening of the sheet's gap isn't included.", "A stack has a gap if r²SCAN gives it over 0.3 eV at its one k-point. The others are averaged in, and the mean is unsound if they are the majority.", "The learned potential treated Ho as Y. DFT has Ho with its 4f shell in the core, so the edges leave out any 4f levels.", "By our own rule, a cell is partly crystallised if its cations' strongest Bragg peak is over half a perfect crystal's. Glassy ones have 0.15 to 0.4 of it, and some lie between.", "The hybrid's gaps of these glasses can miss those of real films by about 2 eV either way. Silica's is 9.9 eV against a measured 8.9 (Afanas'ev and Stesmans, 2000).", "The quick quench leaves defects in some films, such as molecules of water, or silicon with under four anions."], "this_stack": {"electron_barrier_ev": 2.651, "hole_barrier_ev": 0.831, "r2scan_gap_at_one_k_point_ev": 1.583}, "mean_of_all_stacks": {"electron_barrier_ev": 2.471, "hole_barrier_ev": 1.01, "percent_with_a_gap": 100.0}, "partly_crystallised": false, "strongest_bragg_peak_of_the_cations": 0.432, "closest_pair_across_without_hydrogen": {"atoms": "Se–O", "angstrom": 3.14}, "hydrogens_on_no_anion": 0, "oxygens_with_two_or_more_hydrogens": 0, "quench_ps": 14.4, "structure_from_learned_potential": {"lattice_angstrom": [[11.424, 0.0, 0.0], [-5.712, 9.894, 0.0], [0.0, 0.0, 24.656]], "sites_fractional": [["W", 0.1765, 0.6257, 0.0715], ["Se", 0.8432, 0.2921, 0.0031], ["Se", 0.8429, 0.2925, 0.1387], ["W", 0.3435, 0.9586, 0.0713], ["Se", 0.0096, 0.6252, 0.0036], ["Se", 0.0068, 0.623, 0.1376], ["W", 0.1751, 0.1251, 0.0717], ["Se", 0.8424, 0.7912, 0.0036], ["Se", 0.8445, 0.7937, 0.1391], ["W", 0.3443, 0.4589, 0.073], ["Se", 0.0112, 0.1263, 0.0035], ["Se", 0.0102, 0.1265, 0.1396], ["W", 0.5115, 0.7916, 0.0716], ["Se", 0.1781, 0.4591, 0.0053], ["Se", 0.1756, 0.4589, 0.1395], ["W", 0.5107, 0.2924, 0.0727], ["Se", 0.1758, 0.9578, 0.0038], ["Se", 0.1756, 0.9581, 0.1382], ["W", 0.6776, 0.6254, 0.0725], ["Se", 0.3441, 0.291, 0.0064], ["Se", 0.3425, 0.2909, 0.14], ["W", 0.8464, 0.9601, 0.0712], ["Se", 0.5108, 0.6238, 0.0053], ["Se", 0.5113, 0.6266, 0.14], ["W", 0.6772, 0.1268, 0.0708], ["Se", 0.3452, 0.7921, 0.0043], ["Se", 0.3453, 0.7921, 0.138], ["W", 0.8412, 0.4575, 0.0706], ["Se", 0.5088, 0.1263, 0.005], ["Se", 0.5103, 0.1243, 0.1391], ["W", 0.0082, 0.7913, 0.071], ["Se", 0.6747, 0.4589, 0.004], ["Se", 0.6773, 0.4582, 0.1397], ["W", 0.0093, 0.2914, 0.0713], ["Se", 0.678, 0.9575, 0.0043], ["Se", 0.6793, 0.9613, 0.1375], ["Ho", 0.4611, 0.6982, 0.4044], ["Ho", 0.8462, 0.8029, 0.4095], ["O", 0.8358, 0.3349, 0.7138], ["O", 0.4957, 0.3332, 0.4889], ["O", 0.8268, 0.0754, 0.8329], ["Ho", 0.3876, 0.0996, 0.5034], ["O", 0.1452, 0.7056, 0.3448], ["O", 0.9038, 0.2307, 0.4373], ["Ho", 0.9475, 0.6572, 0.5124], ["Ho", 0.5537, 0.4727, 0.4188], ["Ho", 0.9697, 0.695, 0.2864], ["O", 0.8098, 0.9686, 0.5362], ["Ho", 0.6579, 0.4088, 0.2895], ["Ho", 0.0938, 0.2551, 0.6539], ["O", 0.8654, 0.4965, 0.3221], ["O", 0.628, 0.3589, 0.6682], ["Ho", 0.7501, 0.0901, 0.7398], ["O", 0.5508, 0.8418, 0.2562], ["O", 0.5236, 0.804, 0.5765], ["Ho", 0.8016, 0.2412, 0.869], ["O", 0.2627, 0.16, 0.5549], ["O", 0.5257, 0.4637, 0.7883], ["Ho", 0.1025, 0.9227, 0.6243], ["Ho", 0.6945, 0.3347, 0.5009], ["O", 0.6891, 0.1962, 0.7959], ["Ho", 0.7345, 0.0652, 0.4744], ["O", 0.4559, 0.6859, 0.8867], ["O", 0.3233, 0.0062, 0.3081], ["O", 0.3562, 0.0791, 0.8765], ["O", 0.2837, 0.2569, 0.6838], ["Ho", 0.3169, 0.6863, 0.5275], ["O", 0.485, 0.4523, 0.2787], ["Ho", 0.4101, 0.2847, 0.8485], ["O", 0.2544, 0.5333, 0.7954], ["Ho", 0.6707, 0.37, 0.7567], ["O", 0.4795, 0.4572, 0.5978], ["Ho", 0.0899, 0.2505, 0.4095], ["O", 0.6671, 0.8535, 0.4431], ["O", 0.0572, 0.9413, 0.712], ["O", 0.47, 0.6338, 0.7186], ["O", 0.6978, 0.7216, 0.6162], ["O", 0.7883, 0.6019, 0.7313], ["Ho", 0.1483, 0.0153, 0.3592], ["O", 0.2032, 0.7175, 0.8847], ["O", 0.7455, 0.6372, 0.4749], ["O", 0.6689, 0.0553, 0.6538], ["O", 0.7961, 0.4713, 0.5726], ["O", 0.3086, 0.0382, 0.4191], ["Ho", 0.7582, 0.5732, 0.6383], ["O", 0.3503, 0.4296, 0.4015], ["Ho", 0.6381, 0.8787, 0.8605], ["O", 0.7541, 0.8039, 0.8268], ["O", 0.0172, 0.862, 0.5438], ["O", 0.5849, 0.1344, 0.4553], ["Ho", 0.6592, 0.7455, 0.5218], ["O", 0.9832, 0.3515, 0.6139], ["Ho", 0.7577, 0.2757, 0.6253], ["Ho", 0.6028, 0.6694, 0.2806], ["Ho", 0.3396, 0.7922, 0.2964], ["O", 0.8998, 0.4644, 0.4659], ["O", 0.326, 0.4063, 0.8917], ["Ho", 0.3302, 0.4156, 0.7497], ["Ho", 0.0012, 0.4991, 0.3826], ["O", 0.3202, 0.0245, 0.6533], ["O", 0.0194, 0.7562, 0.4336], ["O", 0.6708, 0.3617, 0.862], ["Ho", 0.3311, 0.7251, 0.7467], ["O", 0.4611, 0.604, 0.4888], ["O", 0.6092, 0.1883, 0.2865], ["Ho", 0.5044, 0.1116, 0.3716], ["O", 0.3947, 0.6382, 0.3176], ["Ho", 0.2165, 0.5418, 0.8786], ["O", 0.2318, 0.2103, 0.7965], ["Ho", 0.2906, 0.4119, 0.3168], ["O", 0.5976, 0.0452, 0.8944], ["O", 0.5377, 0.8942, 0.7858], ["O", 0.7621, 0.6226, 0.2565], ["O", 0.2561, 0.646, 0.4441], ["O", 0.4666, 0.1991, 0.772], ["O", 0.7796, 0.9073, 0.7208], ["O", 0.2659, 0.5065, 0.5778], ["O", 0.433, 0.8796, 0.3758], ["O", 0.1669, 0.7614, 0.2395], ["O", 0.7891, 0.225, 0.5386], ["O", 0.1692, 0.1955, 0.3342], ["Ho", 0.777, 0.9379, 0.6285], ["O", 0.1006, 0.6159, 0.7331], ["Ho", 0.1113, 0.5739, 0.6392], ["Ho", 0.2654, 0.0822, 0.7366], ["O", 0.1262, 0.2812, 0.5006], ["O", 0.2749, 0.895, 0.7792], ["Ho", 0.4312, 0.2549, 0.6245], ["O", 0.9993, 0.0515, 0.616], ["O", 0.0168, 0.8565, 0.8172], ["O", 0.9573, 0.8475, 0.332], ["O", 0.0006, 0.3979, 0.8495], ["O", 0.9936, 0.7021, 0.6472], ["O", 0.5801, 0.3328, 0.3702], ["Ho", 0.6597, 0.6843, 0.7586], ["O", 0.9773, 0.1894, 0.7307], ["Ho", 0.0324, 0.4065, 0.7594], ["Ho", 0.0098, 0.7407, 0.7414], ["Ho", 0.4454, 0.6194, 0.6314], ["O", 0.5383, 0.1686, 0.5754], ["O", 0.1927, 0.4543, 0.6924], ["Ho", 0.4785, 0.0413, 0.8163], ["Ho", 0.3443, 0.3931, 0.5246], ["O", 0.6408, 0.6649, 0.3672], ["O", 0.327, 0.7454, 0.6548], ["Ho", 0.0324, 0.0534, 0.5222], ["Ho", 0.23, 0.8129, 0.4221], ["Ho", 0.4546, 0.9514, 0.6117], ["O", 0.1031, 0.4022, 0.3517], ["Ho", 0.9441, 0.9911, 0.7856], ["O", 0.0993, 0.6056, 0.5489], ["O", 0.0151, 0.0242, 0.4296], ["Ho", 0.0003, 0.3776, 0.5224], ["O", 0.3404, 0.8945, 0.5293], ["Ho", 0.1779, 0.8796, 0.8662], ["H", 0.6018, 0.9088, 0.2291], ["H", 0.6454, 0.1449, 0.2642], ["H", 0.3482, 0.0549, 0.2743], ["H", 0.1861, 0.8074, 0.2054], ["H", 0.4681, 0.6079, 0.8883], ["H", 0.5399, 0.0453, 0.923], ["H", 0.311, 0.3769, 0.9289], ["H", 0.7033, 0.4454, 0.8815]]}, "structure_after_r2scan": {"lattice_angstrom": [[11.424, 0.0, 0.0], [-5.712, 9.894, 0.0], [0.0, 0.0, 24.656]], "sites_fractional": [["W", 0.1729, 0.6016, 0.0695], ["Se", 0.8378, 0.2658, 0.0011], ["Se", 0.839, 0.2652, 0.1368], ["W", 0.3389, 0.9307, 0.0696], ["Se", 0.0055, 0.5988, 0.0011], ["Se", 0.005, 0.5987, 0.1375], ["W", 0.172, 0.1002, 0.0689], ["Se", 0.8377, 0.7638, 0.0014], ["Se", 0.8404, 0.7674, 0.1378], ["W", 0.3406, 0.4329, 0.0702], ["Se", 0.0062, 0.0995, 0.0006], ["Se", 0.0057, 0.0998, 0.1368], ["W", 0.5057, 0.765, 0.0696], ["Se", 0.1734, 0.4343, 0.0024], ["Se", 0.1715, 0.4326, 0.1369], ["W", 0.506, 0.2663, 0.0708], ["Se", 0.1718, 0.9312, 0.0015], ["Se", 0.1711, 0.9333, 0.1358], ["W", 0.6732, 0.5996, 0.0708], ["Se", 0.341, 0.2659, 0.0026], ["Se", 0.3379, 0.2652, 0.138], ["W", 0.8409, 0.9326, 0.0687], ["Se", 0.5074, 0.5989, 0.0026], ["Se", 0.5062, 0.5997, 0.1385], ["W", 0.6721, 0.0989, 0.0691], ["Se", 0.3406, 0.7663, 0.0011], ["Se", 0.3408, 0.7653, 0.1376], ["W", 0.8392, 0.4328, 0.0695], ["Se", 0.504, 0.1, 0.0033], ["Se", 0.5057, 0.0975, 0.1379], ["W", 0.004, 0.764, 0.0692], ["Se", 0.6716, 0.433, 0.0026], ["Se", 0.6736, 0.4327, 0.1386], ["W", 0.0049, 0.2651, 0.0688], ["Se", 0.6722, 0.931, 0.0014], ["Se", 0.6742, 0.933, 0.1362], ["Ho", 0.4648, 0.7053, 0.4132], ["Ho", 0.8633, 0.8076, 0.4134], ["O", 0.836, 0.3502, 0.7105], ["O", 0.5016, 0.3454, 0.4902], ["O", 0.8204, 0.0782, 0.8281], ["Ho", 0.3915, 0.1175, 0.5051], ["O", 0.1669, 0.7346, 0.3482], ["O", 0.8218, 0.1603, 0.4144], ["Ho", 0.9501, 0.6613, 0.5156], ["Ho", 0.5741, 0.4851, 0.4202], ["Ho", 0.987, 0.7098, 0.2893], ["O", 0.8082, 0.9689, 0.5373], ["Ho", 0.6845, 0.4214, 0.3043], ["Ho", 0.0918, 0.2644, 0.6515], ["O", 0.8941, 0.52, 0.3279], ["O", 0.6232, 0.3688, 0.6648], ["Ho", 0.7552, 0.1028, 0.7349], ["O", 0.5586, 0.8351, 0.2594], ["O", 0.5296, 0.8203, 0.5807], ["Ho", 0.7979, 0.2434, 0.8627], ["O", 0.2573, 0.1768, 0.5516], ["O", 0.5236, 0.4705, 0.7828], ["Ho", 0.0941, 0.929, 0.6242], ["Ho", 0.7053, 0.3422, 0.4926], ["O", 0.6882, 0.2025, 0.7906], ["Ho", 0.709, 0.051, 0.48], ["O", 0.4534, 0.6948, 0.8879], ["O", 0.3401, 0.0254, 0.3127], ["O", 0.3578, 0.0853, 0.8718], ["O", 0.2819, 0.2675, 0.6812], ["Ho", 0.3152, 0.6985, 0.5321], ["O", 0.5034, 0.4527, 0.3108], ["Ho", 0.413, 0.2932, 0.8431], ["O", 0.2536, 0.5429, 0.7929], ["Ho", 0.6692, 0.3771, 0.7518], ["O", 0.4695, 0.4646, 0.592], ["Ho", 0.0236, 0.2179, 0.4058], ["O", 0.6591, 0.848, 0.45], ["O", 0.0532, 0.9477, 0.7116], ["O", 0.4635, 0.6383, 0.7138], ["O", 0.6925, 0.7241, 0.619], ["O", 0.7861, 0.6081, 0.7286], ["Ho", 0.1617, 0.0325, 0.3623], ["O", 0.195, 0.7177, 0.8848], ["O", 0.7503, 0.6393, 0.4767], ["O", 0.6674, 0.0665, 0.6517], ["O", 0.7954, 0.4766, 0.5699], ["O", 0.3213, 0.0568, 0.4205], ["Ho", 0.7578, 0.579, 0.6364], ["O", 0.374, 0.4568, 0.4177], ["Ho", 0.6293, 0.8811, 0.853], ["O", 0.7456, 0.8061, 0.8201], ["O", 0.0131, 0.8673, 0.5429], ["O", 0.573, 0.1326, 0.4631], ["Ho", 0.6611, 0.7456, 0.5243], ["O", 0.9772, 0.3577, 0.616], ["Ho", 0.751, 0.2835, 0.6209], ["Ho", 0.6074, 0.6664, 0.2916], ["Ho", 0.3542, 0.8027, 0.3026], ["O", 0.9186, 0.4692, 0.4682], ["O", 0.3312, 0.4144, 0.8889], ["Ho", 0.3272, 0.4231, 0.7467], ["Ho", 0.0318, 0.5405, 0.3918], ["O", 0.311, 0.033, 0.6501], ["O", 0.027, 0.7484, 0.4357], ["O", 0.6683, 0.3653, 0.8568], ["Ho", 0.3279, 0.7284, 0.7417], ["O", 0.4564, 0.6246, 0.4992], ["O", 0.6183, 0.2046, 0.2906], ["Ho", 0.5226, 0.1194, 0.3778], ["O", 0.3982, 0.6422, 0.3253], ["Ho", 0.2144, 0.5459, 0.8747], ["O", 0.2373, 0.2232, 0.7931], ["Ho", 0.2953, 0.4202, 0.3384], ["O", 0.598, 0.0508, 0.8894], ["O", 0.5288, 0.8958, 0.7815], ["O", 0.7684, 0.6246, 0.2633], ["O", 0.2589, 0.6625, 0.4485], ["O", 0.4652, 0.2053, 0.7676], ["O", 0.7765, 0.9168, 0.7179], ["O", 0.2451, 0.4963, 0.5732], ["O", 0.4452, 0.8917, 0.3812], ["O", 0.1812, 0.7658, 0.2412], ["O", 0.7964, 0.236, 0.535], ["O", 0.1587, 0.2036, 0.3408], ["Ho", 0.7656, 0.9417, 0.6261], ["O", 0.099, 0.6257, 0.7327], ["Ho", 0.1017, 0.5804, 0.6412], ["Ho", 0.2635, 0.0934, 0.7326], ["O", 0.0991, 0.2777, 0.4913], ["O", 0.2731, 0.9024, 0.7764], ["Ho", 0.4272, 0.2694, 0.6202], ["O", 0.9948, 0.0584, 0.6161], ["O", 0.0136, 0.8616, 0.8154], ["O", 0.9759, 0.8585, 0.3362], ["O", 0.9992, 0.4009, 0.8461], ["O", 0.9884, 0.7095, 0.6467], ["O", 0.6333, 0.3487, 0.388], ["Ho", 0.6554, 0.6894, 0.751], ["O", 0.9781, 0.2015, 0.7284], ["Ho", 0.0297, 0.415, 0.7566], ["Ho", 0.0045, 0.7464, 0.7397], ["Ho", 0.4371, 0.6202, 0.6269], ["O", 0.5355, 0.1748, 0.5773], ["O", 0.19, 0.4645, 0.6909], ["Ho", 0.478, 0.0497, 0.8108], ["Ho", 0.3344, 0.4005, 0.5148], ["O", 0.6608, 0.6839, 0.3736], ["O", 0.3169, 0.747, 0.6502], ["Ho", 0.0295, 0.0611, 0.523], ["Ho", 0.2464, 0.8367, 0.4275], ["Ho", 0.4512, 0.9628, 0.6115], ["O", 0.1109, 0.4153, 0.3693], ["Ho", 0.935, 0.9902, 0.7823], ["O", 0.0999, 0.6186, 0.5533], ["O", 0.0182, 0.0208, 0.4317], ["Ho", 0.0139, 0.3956, 0.5291], ["O", 0.3421, 0.9064, 0.5288], ["Ho", 0.182, 0.8843, 0.8586], ["H", 0.6292, 0.9175, 0.2437], ["H", 0.663, 0.1673, 0.2697], ["H", 0.377, 0.0803, 0.2808], ["H", 0.2072, 0.8281, 0.2114], ["H", 0.4662, 0.617, 0.8884], ["H", 0.535, 0.0518, 0.9152], ["H", 0.3117, 0.3805, 0.9255], ["H", 0.7026, 0.4509, 0.8752]]}, "definitions": "The barrier for holes is the channel's valence edge less the insulator's, and that for electrons is the insulator's conduction edge less the channel's. By our own rule, the glass's valence edge passes over one filled level for every 20 anions, which in oxides usually puts it 0.2 to 0.7 eV under the highest, and with nitrogen can put it further. Its conduction edge passes over up to as many empty levels that are spread over fewer than ten atoms.", "run_times": ["r²SCAN and HSE06 on the channel in our DFT code, 2 runs (3 to 12 atoms): 24 to 45 s each on 16 vCPUs (AMD EPYC, Intel Xeon).", "melt, quench and vibrations of the glass with PET-MAD, 6 runs (95 atoms): 888 to 1,069 s each on 4 vCPUs (Intel Xeon).", "r²SCAN relaxation of the glass in our DFT code, 6 runs (95 atoms): 86 to 418 s each on 16 vCPUs (AMD EPYC).", "levels of the glass in our DFT code, once with HSE06 and twice with dielectric-dependent PBE0, 6 runs (95 atoms): 182 to 625 s each on 16 vCPUs (AMD EPYC, Intel Xeon).", "melt and quench of the film with PET-MAD, 16 runs (127 atoms): 2,087 to 2,541 s each on 4 vCPUs (AMD EPYC).", "relaxation of the sheet on the film with PET-MAD and D3, 16 runs (163 atoms): 475 to 734 s each on 4 vCPUs (AMD EPYC).", "r²SCAN+rVV10 relaxation of the stack in our DFT code, 16 runs (163 atoms): 100 to 213 s each on 16 vCPUs (AMD EPYC, Intel Xeon)."]}